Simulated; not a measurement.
{"fragment": "Ta(C2H4)Br4", "formula": "TaC2H4Br4", "face": "Al₃Ta(110)", "about": "Part of a network of reactions for the thermal atomic layer deposition of Al3Ta on itself. The slab was cut from the crystal at rev-vdW-DF2's lattice (a = 3.846, c = 8.550 Å), and is 8.1 Å thick, with its lowest 57% of atoms held and Al outermost. In rev-vdW-DF2 it had the lowest surface energy of 23 endings of 9 low-index faces that aren't polar, each in its smallest cell, at chemical potentials midway between those of the film's equilibria with its two neighbouring solids. In rev-vdW-DF2's tests of this slab with Cl, CO and an adatom, a finer k-mesh than the energies' moved an energy of adsorption by up to 0.01 eV (0.7%), a wider cell (where the site was the same) by 0.01 eV (0.6%), and more held layers by 0.04 eV (2.3%), where the percentages are of those energies' mean size.", "method": "Plane-wave PAW DFT. rev-vdW-DF2 made the structures and vibrations, from starts that learned potentials proposed, and r²SCAN+rVV10, optB88-vdW and RPBE are single points on those structures. optB88-vdW is close kin to rev-vdW-DF2, so their agreement shows little, and RPBE has no dispersion, so it binds large fragments too weakly. A star marks what is adsorbed. Each fragment is alone in its cell on a clean face, where a film that grows is crowded and rough. Energies are electronic, with no zero-point energy unless they say so. The slab is Al66Ta18, with its lowest 48 atoms held, in a cell of 1.40 nm² by 25 Å, with a dipole correction. Its k-mesh is 2×2 shifted for structures and 3×3 for energies, which are extrapolated from a Gaussian smearing of 0.2 eV. Each energy had a search for lower electronic states. rev-vdW-DF2's also tested for a magnet, and the other methods have spin only where it found one. Free molecules and solids were relaxed in rev-vdW-DF2 too, in cells and meshes of their own, and each method has one cutoff for them and the slab. Atoms count as bonded within 1.22 times the sum of their covalent radii plus 0.1 Å, and hollows of different stacking aren't told apart. Wavenumbers are with the slab held still, so by the reduced mass the stretch of a bond to one of its atoms is too low, by up to about half where that atom is much the lighter.", "search": "The learned potential PET-MAD relaxed 112 starts, which were made by docking it at random sites. It then tried 96 changes to the lowest. Another learned potential relaxed 144 more starts. DFT relaxed 5 of the proposed structures.", "known_errors": ["Against 9 binding energies of H, O and small molecules on Ru, Rh and Ir, derived from measurements, the mean absolute error was 0.33 eV (29% of the mean size) in rev-vdW-DF2, 0.49 (43%) in r²SCAN+rVV10, 0.33 (29%) in optB88-vdW and 0.29 (25%) in RPBE. In rev-vdW-DF2, all of them were too strong. RPBE's error is mostly that of NH₃ and two alkanes, which it binds too weakly or not at all. In rev-vdW-DF2, 7 differences between them of over 0.2 eV (0.61 on average) were 25% off, and 100% had the right sign. So rev-vdW-DF2 missed our pass mark (0.2 eV and 25%, with differences under 50% off and 85% right in sign). Trends between faces are barely tested. No measured case had a halogen, a precursor or a large ligand, or was on Mo or a compound.", "In all 26 whole reactions that were checked against tabulated enthalpies (of metal halides, carbonyls and RuO₄), all four methods put the way from the gaseous precursor to the film too far uphill, by a mean 1.6 to 1.9 eV a molecule (47% to 57% of the mean size). Their spread doesn't show this error, and how it's shared among the steps is unknown.", "A random 75 early fragments were searched again, about three times as hard and from another seed. In rev-vdW-DF2 that found a state over 0.1 eV lower (3% of a mean formation energy) in 6 of them, by at most 0.8 eV. The larger ones among them had had about 50 to 65 starts on PET-MAD, where later ones have 112."], "first_starts_that_became_something_else_on_PET-MAD": {"Ta(C2H4)Br3* + Br*": 25, "Ta(C2H4)Br2* + 2 Br*": 3}, "formation_energy_eV": {"reaction": "Ta(solid) + 4 HBr(g) + 2 CH4(g) → Ta(C2H4)Br4* + 4 H2(g)", "rev-vdW-DF2": -3.44, "r²SCAN+rVV10": -3.62, "optB88-vdW": -3.75, "RPBE": -1.37, "range": "2.38 eV, 78% of their mean size (0.31 eV without RPBE)", "signs": "agree"}, "in_rev-vdW-DF2": {"bonded": "Ta to 4 Al and 1 Ta; Br to 1 Al (×3); C to 1 Al", "bonds_to_the_slab_Å": {"Ta1–Al(s)": [2.92, 3.15, 3.26, 3.37], "Ta1–Ta(s)": [3.09], "Br2–Al(s)": [2.42], "Br4–Al(s)": [2.41], "Br5–Al(s)": [2.44], "C9–Al(s)": [2.24]}, "own_bonds_Å": {"Ta1–Br2": 2.75, "Ta1–Br3": 2.62, "Ta1–Br4": 2.77, "Ta1–Br5": 2.88, "Ta1–C6": 2.18, "Ta1–C9": 2.28, "C6–C9": 1.48}, "bader_charge_e": -1.94, "bader_charges_e": {"Ta1": 1.52, "Br2": -0.68, "Br3": -0.53, "Br4": -0.69, "Br5": -0.71, "C6": -0.31, "C9": -0.64}, "work_function_eV": {"clean": 4.01, "with_it": 4.94}, "d_band_centre_of_the_bonded_atoms_when_clean_eV": 0.47, "largest_move_of_a_slab_atom_Å": 0.14, "poses_and_their_eV_above_it_on_the_structures_mesh": [["Ta to 4 Al and 1 Ta; Br to 1 Al (×3); C to 1 Al", 0.0], ["Ta to 3 Al and 1 Ta; Br to 1 Al (×3); C to 1 Al (×2); H to 1 Al", 0.07], ["Ta to 4 Al and 1 Ta; Br to 2 Al; Br to 1 Al (×2); C to 1 Al (×2)", 0.21]], "structure_Å": "Ta1 0.00 0.00 1.94; Br2 1.03 -2.48 2.52; Br3 -0.29 -0.06 4.55; Br4 -1.91 1.93 2.48; Br5 -2.31 -1.66 2.38; C6 2.06 0.46 2.51; H7 2.85 0.23 1.78; H8 2.31 0.13 3.51; C9 1.39 1.77 2.34; H10 0.88 2.20 3.20; H11 2.00 2.59 1.91; Ta(s) -0.29 -0.11 -1.13; Al(s) -1.72 2.05 0.07; Al(s) 1.10 -2.30 0.10; Al(s) 1.05 2.05 0.14; Al(s) -1.70 -2.24 0.09"}, "run_times": ["a search for a fragment's poses with the learned potential PET-MAD (95 atoms): 679 s on 16 vCPUs (Intel Xeon).", "relaxations with a learned potential, and not DFT (95 atoms): 25 s on one shared H100.", "rev-vdW-DF2 relaxation of a slab, 6 runs (84 to 95 atoms): 35 to 593 s each on 16 vCPUs (AMD EPYC, Intel Xeon).", "rev-vdW-DF2 single point on a slab, with a search for lower electronic states, 4 runs (84 to 95 atoms): 18 to 831 s each on 16 vCPUs (AMD EPYC, Intel Xeon).", "r²SCAN+rVV10 single point on a slab, with a search for lower electronic states, 2 runs (84 to 95 atoms): 126 to 338 s each on 16 vCPUs (AMD EPYC, Intel Xeon).", "optB88-vdW single point on a slab, with a search for lower electronic states, 2 runs (84 to 95 atoms): 29 to 50 s each on 16 vCPUs (AMD EPYC).", "RPBE single point on a slab, with a search for lower electronic states, 2 runs (84 to 95 atoms): 28 to 90 s each on 16 vCPUs (AMD EPYC, Intel Xeon).", "rev-vdW-DF2 force constants of an adsorbate by finite differences in the DFT code, 2 runs (95 atoms): 553 to 1,375 s each on 16 vCPUs (AMD EPYC, Intel Xeon)."]}